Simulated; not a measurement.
{"formula": "Nb2VRu", "space_group": "P4/mmm", "property": "Bader charges", "method": {"name": "r²SCAN, with Bader's analysis of the density", "program": "our DFT code", "known_error": "In our tests on over 100 crystals, our DFT code's and VASP's mean charges of an element differed by 0.01 e in the median, and by about 0.3 e at most, in perchlorates, where our DFT code's match a calculation with all the electrons."}, "notes": ["A Bader charge is not an oxidation state: in a salt it's usually smaller, and in an alloy it also counts how the atoms share the space.", "Our own script averages the atoms' charges, and gives any maximum of the density on a bond between two like atoms of a non-metal or metalloid to those atoms.", "Electrons between the atoms, as in an electride, count as an atom's unless the density has a maximum there."], "structure": {"cell": {"a": 3.14, "c": 6.35}, "sites": [["Nb", "2g", 0, 0, 0.2461], ["V", "1c", 0.5, 0.5, 0], ["Ru", "1d", 0.5, 0.5, 0.5]], "relaxed_in": "r²SCAN", "starting_structure": "a calculated one from the Alexandria database"}, "values": {"mean_charges_e": {"Nb": 0.5, "V": 0.25, "Ru": -1.24}, "mean_basin_volumes_Å3": {"Nb": 15.6, "V": 12.6, "Ru": 19.0}}, "ground_state": {"method": "r²SCAN", "program": "our DFT code", "energy_above_hull_meV_per_atom": 25, "magnetic_order": "none"}, "run_times": {"this_property": ["Our DFT code, r²SCAN single point with Bader charges (4 atoms, 3,388 k-points): 26 s on 4 vCPUs (AMD EPYC)."]}}